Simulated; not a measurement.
{"case": "H as an interstitial at the interface of SiO₂ on Si(001), graded model", "method": "The results below are calculated by density functional theory, and not measured. Each follows the name of its functional. The learned potential PET-MAD relaxed 326 starting structures. From its lowest, the roomiest holes and displacements of the best, r²SCAN in our DFT code (PAW, 500 eV, Gaussian smearing of 0.1 eV) relaxed 40 to 0.02 eV/Å on a shifted 3×3 k-mesh, and gave the listed sites' values on 6×6. The slab has a dipole correction. Its two ends are held, at the distance that PET-MAD's relaxation or else the clean cell gave, unless r²SCAN's stress across it was over 0.3 GPa and so reset that. HSE06, also in our DFT code, ran on the whole cell at r²SCAN's structures. Its value is its difference from r²SCAN on 3×3, added to r²SCAN's. Taking that on 2×2 instead moves the energies and shifts that are given by up to 0.05 eV. For the lower density, only each region's lowest site, and any undistorted rival of a distorted one, were relaxed again by r²SCAN in a wider cell, with spin where they had it and values on 3×3. The meshes leave a change of under about 0.03 eV between the densities unresolved. A site has spin only where a moment is given, but HSE06 also allows it on the others that have no wide gap. Nothing has spin–orbit coupling.", "check_against_measurements": "This method failed its check against measurements: at Si/SiO₂, r²SCAN missed six segregation energies from silicon's interior by 0.46 eV (root mean square), binding all five donors and acceptors 0.4 to 0.5 eV too weakly, and HSE06 did no better. Four energies that involve the oxide's interior put the dopant 2.5 to 4.6 eV too high there, and five potential steps missed measured changes in the band offset, mostly at unknown densities of dopant, by 1.06 eV, against 0.64 eV for guessing no change. No measurement tested the offsets themselves, which site is lowest, or any interface but SiO₂ on Si and on SiC.", "numerical_checks": "In 13 cases at insulators, r²SCAN single points in VASP came within 0.06 eV of our DFT code's for one segregation energy each and any shift, and a finer k-mesh moved those by up to 0.03 eV. A longer search found one lower site for that energy, of N by 0.18 eV, and a form of Se in Si that only a dense sheet can take.", "limits": "This is one ordered interface at 0 K, with one dopant atom in each cell. It has no steps, dislocations, vacancies, clusters or second phases, which can dominate a real sample, and nothing tests whether so much of the dopant would dissolve.", "interface": "Calculated figures here are r²SCAN's, unless another method is named. The slab has 30 Å of Si(001), at r²SCAN's lattice constant (a = 5.444 Å), under 15 Å of SiO₂. The oxide is one small network of SiO₄ tetrahedra, of about 2.1 g/cm³ on average, which stands in for the glass but repeats with the cell. The middle of its widest cage is about 3.1 Å from the nearest atom. No bond dangles, and hydrogen closes both outer faces. The cell has four Si atoms that bond both to O and to the semiconductor, with which they are counted. They lie over 2.4 Å of height, and of them one has one O neighbour, two have two O neighbours and one has three O neighbours. One O atom bridges two of them. It is from 256 networks that were annealed by switching bonds under a model of springs. Of the denser ones with this bonding, the learned potential PET-MAD picked and annealed four of low energy, and r²SCAN's energies chose among those. A real interface has many local structures, and this is only one. It was relaxed in r²SCAN with its top free, and its outer atoms at both ends are held from then on. Two dozen coolings of 3 ps with PET-MAD, which began at 700 to 1900 K, all returned to it.", "definitions": "The segregation energy is that of the cell with H on the lowest site found at the interface, less that with it on the lowest found in one side's interior, both as an interstitial. It is negative where the dopant prefers the interface, which reaches from about 3.1 Å under the boundary to 3.5 Å over it. The boundary is the height at which Si, below, meets SiO₂. The energies in sites count from that lowest site at the interface. Every cell is neutral and has one dopant, so in an interior too the dopants form a sheet. Its carriers can pass to the other side, 1 to 2 nm away, so that reference isn't a bulk crystal's at a set Fermi level. The shift, or potential step, is the rise that the dopant gives to the bands of SiO₂ against those of Si, from the electrostatic potential at each side's deep atoms. H was also tried in place of O or Si, with DFT only where the potential put that near the lowest. Sites that replace different atoms are compared at the chemical potentials that the crystals Si and SiO₂ set, which is the oxygen-poor limit, with silica or germania in the quartz form.", "warnings": ["Some of these results are doubtful; see the notes after them."], "dopant_density_in_1e14_per_cm2": 1.69, "segregation_energy_eV": {"from the interior of Si": {"r2SCAN": -0.4, "HSE06": -0.56}, "from the interior of SiO₂": {"r2SCAN": null, "HSE06": null}}, "potential_step_eV": {"r2SCAN": -0.28, "HSE06": -0.28}, "lowest_site_at_the_interface": {"relaxed_in": "r2SCAN", "place": "the interface", "sort": "as an interstitial", "height_over_the_boundary_A": 0.6, "neighbours": "1 Si at 1.47 Å", "largest_move_of_another_atom_A": 0.7, "moment_muB": {"r2SCAN": 1.0}}, "partition_energy_eV": {"inside SiO₂ less inside Si": {"r2SCAN": null, "HSE06": null}}, "at_a_lower_density_in_r2SCAN": {"dopant_density_in_1e14_per_cm2": 0.84, "segregation_energy_eV": {"from the interior of Si": -0.19, "from the interior of SiO₂": null}, "potential_step_eV": -0.25, "neighbours_at_the_interface": "1 Si at 1.47 Å"}, "over_all_sorts_of_site_in_r2SCAN": {"lowest_sort": {"at the interface": "in place of O", "inside Si": "as an interstitial"}, "segregation_energy_eV": {"from the interior of Si": -0.67}, "potential_step_eV": -0.13}, "sites": [{"relaxed_in": "r2SCAN", "place": "the interior of Si", "sort": "as an interstitial", "height_over_the_boundary_A": -12.7, "neighbours": "2 Si at 1.61 Å", "counts_as_the_interface": false, "energy_eV": {"r2SCAN": 0.4, "HSE06": 0.56}}, {"relaxed_in": "r2SCAN", "place": "the interface", "sort": "as an interstitial", "height_over_the_boundary_A": -1.6, "neighbours": "2 Si at 1.58 to 1.74 Å", "counts_as_the_interface": true, "energy_eV": {"r2SCAN": 0.19}, "potential_step_eV": {"r2SCAN": -0.49}}, {"relaxed_in": "r2SCAN", "place": "the interface", "sort": "as an interstitial", "height_over_the_boundary_A": -1.3, "neighbours": "2 Si at 1.57 to 1.87 Å", "moment_muB": {"r2SCAN": 1.0}, "counts_as_the_interface": true, "energy_eV": {"r2SCAN": 0.19}, "potential_step_eV": {"r2SCAN": -0.18}}, {"relaxed_in": "r2SCAN", "place": "the interface", "sort": "as an interstitial", "height_over_the_boundary_A": -1.2, "neighbours": "2 Si at 1.64 to 1.76 Å", "counts_as_the_interface": true, "energy_eV": {"r2SCAN": 0.07, "HSE06": 0.28}, "potential_step_eV": {"r2SCAN": -0.28, "HSE06": -0.23}}, {"relaxed_in": "r2SCAN", "place": "the interface", "sort": "in place of O", "height_over_the_boundary_A": 0.0, "neighbours": "1 Si at 1.49 Å", "replaces_atom": 162, "moved_off_that_site_A": 0.9, "largest_move_of_another_atom_A": 0.6, "moment_muB": {"r2SCAN": 1.0}, "counts_as_the_interface": true, "energy_eV": {"r2SCAN": -0.22}, "potential_step_eV": {"r2SCAN": -0.17}}, {"relaxed_in": "r2SCAN", "place": "the interface", "sort": "in place of O", "height_over_the_boundary_A": 0.6, "neighbours": "1 Si at 1.48 Å", "replaces_atom": 146, "moved_off_that_site_A": 0.4, "moment_muB": {"r2SCAN": 1.0}, "counts_as_the_interface": true, "energy_eV": {"r2SCAN": -0.27, "HSE06": -0.2}, "potential_step_eV": {"r2SCAN": -0.13, "HSE06": -0.12}}, {"relaxed_in": "r2SCAN", "place": "the interface", "sort": "as an interstitial", "height_over_the_boundary_A": 0.6, "neighbours": "1 Si at 1.47 Å", "largest_move_of_another_atom_A": 0.7, "moment_muB": {"r2SCAN": 1.0}, "counts_as_the_interface": true, "energy_eV": {"r2SCAN": 0.0, "HSE06": 0.0}, "potential_step_eV": {"r2SCAN": -0.28, "HSE06": -0.28}}, {"relaxed_in": "r2SCAN", "place": "the interior of SiO₂", "sort": "as an interstitial", "height_over_the_boundary_A": 6.8, "neighbours": "none within bonding distance", "moment_muB": {"r2SCAN": 1.0}, "counts_as_the_interface": false, "energy_eV": {"r2SCAN": 0.99}}, {"relaxed_in": "r2SCAN", "place": "the interior of SiO₂", "sort": "as an interstitial", "height_over_the_boundary_A": 8.6, "neighbours": "none within bonding distance", "moment_muB": {"r2SCAN": 1.0}, "counts_as_the_interface": false, "energy_eV": {"r2SCAN": 0.99, "HSE06": 1.05}}], "change_in_an_electrons_potential_energy": {"about": "In r²SCAN, with the dopant on that lowest site: the median over the other atoms in slices of 4 Å, against the deep atoms of Si.", "height_over_the_boundary_A": [-29, -26, -22, -17, -13, -10, -7, -2, 2, 6, 10, 14], "eV": [0.0, 0.0, 0.0, 0.0, 0.0, 0.0, -0.01, -0.06, -0.23, -0.25, -0.29, -0.28]}, "why_null": ["For r²SCAN's segregation energy from SiO₂, HSE06's segregation energy from SiO₂, r²SCAN's partition energy, HSE06's partition energy and the lower density's energy from SiO₂: such values for the interior of SiO₂ missed measurements by 2.5 eV or more, so the calculated energies in the oxide are given only in sites."], "structures": {"about": "Cartesian positions in Å, both relaxed in r²SCAN. The doped one has the lowest site at the interface, and began from PET-MAD's relaxed structure. Atoms count from 1.", "cell": [[7.6995, 0.0, 0.0], [0.0, 7.6995, 0.0], [0.0, 0.0, 59.8779]], "boundary_z": 37.13, "held_atoms": [81, 82, 83, 84, 85, 86, 87, 88, 89, 90, 91, 92, 93, 94, 95, 96, 101, 103, 118, 119, 120, 121, 125, 127, 134, 141, 150, 156, 159], "clean": ["Si 2.568 6.388 47.371", "Si 4.030 1.431 51.737", "Si 6.597 5.967 43.542", "Si 6.561 5.600 51.780", "Si 5.787 2.005 34.659", "Si 5.857 5.680 34.618", "Si 1.823 2.038 34.635", "Si 1.973 5.717 34.680", "Si 5.777 3.834 33.173", "Si 5.808 0.004 33.382", "Si 1.896 0.014 33.392", "Si 1.933 3.883 33.189", "Si 3.851 3.862 31.847", "Si 3.850 0.024 32.026", "Si 0.005 7.698 31.972", "Si 0.009 3.863 31.849", "Si 3.856 1.898 30.569", "Si 3.845 5.834 30.579", "Si 0.018 1.902 30.561", "Si 7.693 5.812 30.549", "Si 5.783 1.913 29.209", "Si 5.764 5.813 29.202", "Si 1.937 1.907 29.198", "Si 1.928 5.809 29.204", "Si 5.772 3.861 27.868", "Si 5.777 0.014 27.820", "Si 1.929 0.007 27.816", "Si 1.933 3.859 27.865", "Si 3.853 3.858 26.494", "Si 3.854 0.010 26.463", "Si 0.002 0.010 26.465", "Si 0.002 3.861 26.503", "Si 3.851 1.941 25.117", "Si 3.854 5.776 25.119", "Si 0.001 1.944 25.123", "Si 0.002 5.775 25.122", "Si 5.777 1.939 23.759", "Si 5.778 5.777 23.758", "Si 1.925 1.939 23.759", "Si 1.927 5.778 23.760", "Si 5.777 3.857 22.392", "Si 5.778 0.008 22.403", "Si 1.926 0.008 22.404", "Si 1.927 3.858 22.393", "Si 3.852 3.857 21.034", "Si 3.852 0.007 21.042", "Si 0.002 0.007 21.040", "Si 0.002 3.857 21.033", "Si 3.852 1.929 19.677", "Si 3.851 5.783 19.677", "Si 0.002 1.930 19.676", "Si 0.002 5.783 19.676", "Si 5.776 1.929 18.315", "Si 5.776 5.781 18.315", "Si 1.927 1.929 18.315", "Si 1.927 5.781 18.315", "Si 5.776 3.855 16.956", "Si 5.776 0.005 16.953", "Si 1.927 0.005 16.953", "Si 1.927 3.855 16.956", "Si 3.851 3.854 15.594", "Si 3.851 0.004 15.593", "Si 0.001 0.004 15.593", "Si 0.001 3.854 15.595", "Si 3.851 1.929 14.233", "Si 3.851 5.778 14.233", "Si 0.001 1.929 14.233", "Si 0.001 5.778 14.233", "Si 5.776 1.928 12.872", "Si 5.776 5.777 12.872", "Si 1.926 1.928 12.872", "Si 1.926 5.777 12.872", "Si 5.775 3.852 11.512", "Si 5.775 0.002 11.512", "Si 1.926 0.002 11.512", "Si 1.926 3.852 11.512", "Si 3.850 3.850 10.153", "Si 3.850 0.000 10.153", "Si 0.001 0.000 10.153", "Si 0.001 3.850 10.153", "Si 3.850 1.925 8.796", "Si 3.850 5.775 8.796", "Si 0.000 1.925 8.796", "Si 0.000 5.775 8.796", "Si 5.775 1.925 7.435", "Si 5.775 5.775 7.435", "Si 1.925 1.925 7.435", "Si 1.925 5.775 7.435", "H 5.775 0.771 6.500", "H 5.775 3.079 6.500", "H 5.775 6.929 6.500", "H 5.775 4.621 6.500", "H 1.925 3.079 6.500", "H 1.925 0.771 6.500", "H 1.925 4.621 6.500", "H 1.925 6.929 6.500", "Si 0.177 2.586 46.601", "Si 3.782 2.265 35.870", "Si 1.968 2.787 40.351", "Si 0.054 5.089 35.896", "Si 3.562 6.149 51.914", "Si 5.222 1.011 42.719", "Si 6.892 2.528 52.227", "Si 1.234 5.495 49.870", "Si 0.532 6.769 38.531", "Si 7.414 2.028 38.225", "Si 2.135 0.528 42.471", "Si 7.648 2.681 35.967", "Si 1.035 5.633 41.309", "Si 4.875 1.760 39.806", "Si 5.565 3.366 44.715", "Si 3.322 1.233 48.821", "Si 3.211 3.492 46.707", "Si 3.588 7.570 38.010", "Si 0.654 2.492 49.526", "Si 0.760 7.583 45.197", "Si 3.961 5.340 35.943", "H 6.819 6.610 52.815", "H 3.142 5.327 53.054", "H 0.042 1.942 53.266", "H 2.922 2.355 52.011", "O 1.807 4.256 40.994", "O 3.630 0.902 42.907", "O 3.693 2.490 47.881", "O 3.697 7.689 52.402", "O 5.963 2.483 38.836", "O 7.405 2.079 50.753", "O 7.341 6.458 44.896", "O 5.580 4.763 43.894", "O 7.361 0.404 38.304", "O 3.516 2.643 39.888", "O 1.212 0.543 43.791", "O 2.082 7.198 38.421", "O 7.496 5.895 50.487", "O 1.323 6.080 48.367", "O 2.015 6.887 45.939", "O 6.767 3.418 45.792", "O 3.627 1.186 37.077", "O 0.258 6.149 39.990", "O 1.409 3.886 49.855", "O 2.456 6.091 50.737", "O 4.260 1.256 50.134", "O 0.161 1.038 46.144", "O 1.773 1.347 49.299", "O 3.419 5.029 47.173", "O 0.106 5.670 37.434", "O 1.650 3.222 46.357", "O 7.663 5.383 42.481", "O 4.461 0.262 39.309", "O 5.377 2.005 52.412", "O 2.099 6.760 41.785", "O 1.592 1.641 41.432", "O 5.844 7.239 42.902", "O 5.568 1.587 41.251", "O 5.809 2.067 43.785", "O 6.939 4.140 52.375", "O 3.506 7.542 48.014", "O 4.115 3.218 45.406", "O 4.997 5.633 51.344", "O 0.955 2.624 39.094", "O 4.197 6.286 37.255", "O 3.854 3.791 36.489", "O 7.491 2.657 48.172"], "doped": ["Si 2.513 6.313 47.353", "Si 4.032 1.425 51.727", "Si 6.470 5.844 43.496", "Si 6.561 5.600 51.781", "Si 5.899 2.251 34.253", "Si 5.919 5.950 34.227", "Si 2.044 2.283 34.160", "Si 2.058 5.988 34.283", "Si 5.860 4.092 32.779", "Si 5.902 0.254 32.967", "Si 2.024 0.251 32.952", "Si 2.064 4.158 32.767", "Si 3.964 4.125 31.407", "Si 3.964 0.253 31.585", "Si 0.106 7.933 31.563", "Si 0.106 4.095 31.466", "Si 3.948 2.139 30.151", "Si 3.957 6.073 30.129", "Si 0.106 2.136 30.158", "Si 7.792 6.032 30.146", "Si 5.876 2.126 28.795", "Si 5.876 6.024 28.773", "Si 2.022 2.120 28.788", "Si 2.018 6.019 28.786", "Si 5.862 4.062 27.446", "Si 5.869 0.223 27.400", "Si 2.008 0.214 27.403", "Si 2.015 4.062 27.449", "Si 3.935 4.040 26.079", "Si 3.935 0.193 26.053", "Si 0.087 0.197 26.042", "Si 0.086 4.043 26.081", "Si 3.925 2.116 24.703", "Si 3.927 5.952 24.706", "Si 0.078 2.121 24.699", "Si 0.076 5.953 24.703", "Si 5.847 2.093 23.341", "Si 5.848 5.932 23.343", "Si 1.999 2.094 23.339", "Si 1.999 5.933 23.343", "Si 5.838 4.006 21.975", "Si 5.839 0.155 21.986", "Si 1.989 0.155 21.985", "Si 1.990 4.007 21.975", "Si 3.911 3.984 20.615", "Si 3.911 0.133 20.623", "Si 0.061 0.133 20.623", "Si 0.061 3.983 20.617", "Si 3.902 2.049 19.258", "Si 3.902 5.903 19.257", "Si 0.052 2.049 19.259", "Si 0.052 5.902 19.258", "Si 5.824 2.027 17.898", "Si 5.824 5.879 17.897", "Si 1.974 2.027 17.897", "Si 1.973 5.879 17.897", "Si 5.814 3.945 16.537", "Si 5.814 0.096 16.535", "Si 1.964 0.096 16.535", "Si 1.964 3.945 16.537", "Si 3.886 3.923 15.176", "Si 3.886 0.073 15.174", "Si 0.037 0.073 15.174", "Si 0.036 3.923 15.176", "Si 3.877 1.991 13.814", "Si 3.877 5.840 13.814", "Si 0.027 1.991 13.814", "Si 0.027 5.840 13.814", "Si 5.799 1.969 12.453", "Si 5.799 5.818 12.453", "Si 1.949 1.969 12.453", "Si 1.949 5.818 12.453", "Si 5.790 3.886 11.093", "Si 5.790 0.036 11.093", "Si 1.940 0.036 11.093", "Si 1.940 3.886 11.093", "Si 3.862 3.857 9.733", "Si 3.862 0.007 9.734", "Si 0.012 0.007 9.734", "Si 0.012 3.857 9.733", "Si 3.850 1.925 8.376", "Si 3.850 5.775 8.376", "Si 0.000 1.925 8.376", "Si 0.000 5.775 8.376", "Si 5.775 1.925 7.015", "Si 5.775 5.775 7.015", "Si 1.925 1.925 7.015", "Si 1.925 5.775 7.015", "H 5.775 0.771 6.081", "H 5.775 3.079 6.081", "H 5.775 6.929 6.081", "H 5.775 4.621 6.081", "H 1.925 3.079 6.081", "H 1.925 0.771 6.081", "H 1.925 4.621 6.081", "H 1.925 6.929 6.081", "Si 0.164 2.407 46.625", "Si 3.929 2.538 35.526", "Si 1.811 2.985 40.631", "Si 0.123 5.398 35.497", "Si 3.562 6.149 51.914", "Si 4.901 0.751 42.952", "Si 6.892 2.528 52.227", "Si 1.232 5.479 49.882", "Si 0.483 7.050 38.187", "Si 7.180 2.229 38.600", "Si 1.870 0.724 42.641", "Si 7.852 2.999 35.304", "Si 0.915 5.944 41.116", "Si 4.614 1.656 40.026", "Si 5.593 3.161 44.691", "Si 3.325 1.165 48.804", "Si 3.195 3.380 46.673", "Si 3.531 7.877 37.648", "Si 0.672 2.476 49.537", "Si 0.598 7.422 45.262", "Si 4.022 5.637 35.571", "H 6.819 6.610 52.815", "H 3.142 5.327 53.054", "H 0.042 1.942 53.266", "H 2.922 2.355 52.011", "O 1.727 4.547 41.029", "O 3.336 0.950 43.248", "O 3.731 2.402 47.847", "O 3.697 7.689 52.402", "O 5.818 2.534 39.411", "O 7.405 2.079 50.753", "O 7.277 6.232 44.858", "O 5.768 4.411 43.690", "O 7.214 0.653 38.198", "O 3.335 2.622 40.235", "O 0.888 0.498 43.882", "O 1.962 7.605 37.871", "O 7.496 5.895 50.487", "O 1.282 6.048 48.373", "O 1.930 6.780 45.918", "O 6.782 3.230 45.774", "O 3.790 1.531 36.804", "O 0.391 6.324 39.633", "O 1.421 3.871 49.877", "O 2.456 6.091 50.737", "O 4.260 1.205 50.124", "O 0.026 0.821 46.301", "O 1.785 1.327 49.301", "O 3.311 4.922 47.161", "O 0.048 5.990 37.046", "O 1.664 2.962 46.312", "O 7.406 5.786 42.176", "O 4.226 0.398 39.085", "O 5.377 2.005 52.412", "O 1.878 7.141 41.644", "O 1.367 2.054 41.877", "O 5.316 6.939 43.275", "O 5.182 1.053 41.401", "O 5.727 1.777 43.875", "O 6.939 4.140 52.375", "O 3.465 7.469 47.987", "O 4.133 3.214 45.378", "O 4.997 5.633 51.344", "O 0.817 2.661 39.401", "O 4.155 6.593 36.895", "O 3.966 4.080 36.112", "O 7.509 2.635 48.185", "H 7.119 3.058 37.392"]}, "notes_on_the_results": {"warnings": ["At the interface r²SCAN puts H 0.27 eV lower in place of O, so the main values aren't those of its lowest site.", "In r²SCAN the segregation energy from Si changes by +0.21 eV at the lower density, so the main value isn't a lone dopant's."]}, "run_times": ["r²SCAN relaxation in our DFT code, 55 runs (163 to 327 atoms): 84 to 1,368 s each on 16 vCPUs (AMD EPYC).", "search of the dopant's sites with the learned potential PET-MAD (163 atoms): 789 s on 16 vCPUs (AMD EPYC).", "r²SCAN single point in our DFT code, 22 runs (2 to 327 atoms): 4 to 373 s each on 16 vCPUs (AMD EPYC).", "r²SCAN single point in our DFT code, 8 runs (163 to 327 atoms): 258 to 558 s each on 32 vCPUs (AMD EPYC).", "HSE06 single point in our DFT code, 6 runs (163 to 164 atoms): 118 to 541 s each on 32 vCPUs (AMD EPYC).", "HSE06 single point in our DFT code, 7 runs (2 to 164 atoms): 7 to 260 s each on 16 vCPUs (AMD EPYC).", "run in our DFT code that needed a larger machine (164 atoms): 341 s on 16 vCPUs (AMD EPYC).", "run in our DFT code that needed a larger machine (164 atoms): 414 s on 32 vCPUs (AMD EPYC).", "HSE06 single point in our DFT code (164 atoms): 1,190 s on 60 vCPUs (Intel Xeon).", "r²SCAN relaxation in our DFT code, 2 runs (327 atoms): 611 to 666 s each on 32 vCPUs (AMD EPYC).", "r²SCAN band edges of a bulk crystal in our DFT code, 2 runs (2 atoms): 4 to 5 s each on 16 vCPUs (AMD EPYC).", "HSE06 band edges of a bulk crystal in our DFT code (2 atoms): 6 s on 16 vCPUs (AMD EPYC)."]}